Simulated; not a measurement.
{"material": "amorphous Ca₂Ga₂O₅ on 4H-SiC", "family": "amorphous insulators on GaN and silicon carbide", "design": {"channel": "4H-SiC", "host": "Ca", "guest": "Ga", "share": 0.5, "nitrogen": 0}, "what": "one cell of amorphous Ca₂Ga₂O₅", "formula": "Ca26Ga26O65", "method": "Quenched from the melt with the learned potential PET-MAD, which also gave the vibrations, and relaxed with its cell in r²SCAN (our DFT code). The gap with vibrations is from one snapshot, so its difference from the gap at rest is noisy. A gap is at Γ. It passes over one filled level for every 20 anions, and up to as many empty ones that are spread over fewer than ten atoms. The optical permittivity is from r²SCAN in VASP.", "check_against_measurements": {"summary": "Barriers for holes were compared with 18 photoemission values from three groups, mostly of simple oxides on GaN. A change of insulator within one group's values was 0.63 eV off, against 1.03 eV for predicting no change, but among the metal oxides alone it was hardly better than predicting no change. Barriers for electrons failed the same check (1.6 eV off, no better than no change), and oxynitrides, the interface's own dipole and the other properties are unchecked.", "properties": {"barrier for holes": {"bar": "missed, with an error in a change of 0.63 eV, where 0.5 was allowed and predicting no change gives 1.03", "least_change_taken_as_resolved": "0.65 eV"}}, "failed": {"barrier for electrons": "an error in a change of 1.63 eV, against a bar of 0.50 and 1.60 for predicting no change"}}, "known_limit": "Against 12 measured cases on GaN and SiC, ten of this method's conduction edges were within about 0.8 eV, as often high as low. MgO's was about 3 eV too low, and that of an oxide of Al and Ti 1.5 eV too high. So a change in the barrier for electrons between insulators was no better than predicting none.", "caveats": ["By our own rule, a cell is partly crystallised if its cations' strongest Bragg peak is over half a perfect crystal's. Glassy ones have 0.15 to 0.4 of it, and some lie between.", "The hybrid's gaps of these glasses can miss those of real films by about 2 eV either way. Silica's is 9.9 eV against a measured 8.9 (Afanas'ev and Stesmans, 2000), and MgO's barriers on GaN are 2.3 eV for holes and 0.1 for electrons, against a measured 1.2 and 2.8 (Supardan and colleagues, 2019)."], "quench_ps": 14.4, "partly_crystallised": false, "density_g_cm3": 3.908, "optical_permittivity_zz": 3.202, "gap_ev": {"r2scan": 3.326, "hse06": 4.4, "dielectric_dependent_pbe0": 5.727, "dielectric_dependent_pbe0_with_vibrations": 5.33}, "cations": {"Ca": {"anions_around": 5.846, "median_bond_angstrom": 2.384}, "Ga": {"anions_around": 4.115, "median_bond_angstrom": 1.855}}, "largest_force_left_ev_angstrom": 0.041, "structure_from_learned_potential": {"lattice_angstrom": [[11.892, 0.0, 0.0], [0.0, 11.892, 0.0], [0.0, 0.0, 11.892]], "sites_fractional": [["Ca", 0.6118, 0.9756, 0.8981], ["O", 0.4779, 0.8176, 0.2206], ["Ca", 0.2683, 0.7494, 0.2127], ["O", 0.6552, 0.166, 0.6287], ["O", 0.0857, 0.9988, 0.6579], ["O", 0.1151, 0.6221, 0.5056], ["O", 0.5245, 0.2729, 0.1336], ["Ca", 0.1359, 0.1494, 0.2398], ["O", 0.938, 0.9521, 0.1237], ["Ca", 0.8274, 0.4293, 0.7993], ["O", 0.0081, 0.0393, 0.3443], ["Ga", 0.4135, 0.2965, 0.2466], ["O", 0.3087, 0.6934, 0.0252], ["O", 0.589, 0.5764, 0.3638], ["Ga", 0.2918, 0.941, 0.8577], ["O", 0.7018, 0.9755, 0.4928], ["O", 0.7175, 0.3955, 0.1839], ["O", 0.4337, 0.8886, 0.8664], ["O", 0.7028, 0.5893, 0.797], ["O", 0.2455, 0.0321, 0.9822], ["O", 0.5245, 0.9916, 0.0672], ["O", 0.1818, 0.5863, 0.7407], ["O", 0.9036, 0.9703, 0.5319], ["O", 0.031, 0.0831, 0.8845], ["O", 0.4409, 0.2696, 0.6788], ["Ca", 0.0861, 0.9056, 0.0176], ["Ga", 0.7268, 0.2922, 0.5592], ["O", 0.6667, 0.7936, 0.9428], ["Ca", 0.1518, 0.6587, 0.9161], ["Ca", 0.9807, 0.6325, 0.3662], ["Ga", 0.883, 0.0338, 0.8749], ["Ga", 0.0587, 0.6287, 0.6513], ["Ga", 0.3246, 0.6301, 0.689], ["O", 0.8627, 0.383, 0.9929], ["Ga", 0.0465, 0.8871, 0.7547], ["O", 0.7621, 0.6125, 0.0515], ["Ca", 0.4119, 0.1323, 0.0447], ["Ga", 0.5467, 0.0, 0.4606], ["O", 0.4941, 0.2885, 0.385], ["O", 0.9464, 0.5284, 0.6792], ["Ga", 0.1554, 0.2648, 0.4711], ["Ca", 0.6441, 0.2331, 0.2814], ["Ca", 0.7993, 0.7603, 0.7393], ["O", 0.8393, 0.0889, 0.7391], ["Ga", 0.8152, 0.4827, 0.1062], ["O", 0.1011, 0.2491, 0.056], ["O", 0.6337, 0.4165, 0.574], ["O", 0.7246, 0.9156, 0.1808], ["Ga", 0.3715, 0.1656, 0.7792], ["O", 0.7755, 0.728, 0.5424], ["Ca", 0.473, 0.4666, 0.4572], ["O", 0.8051, 0.1655, 0.2021], ["O", 0.3716, 0.447, 0.2377], ["Ca", 0.2582, 0.3858, 0.0715], ["Ca", 0.559, 0.5083, 0.1872], ["Ca", 0.4953, 0.7377, 0.3864], ["Ga", 0.8073, 0.0354, 0.1248], ["Ca", 0.6947, 0.268, 0.0215], ["Ca", 0.4937, 0.8232, 0.6989], ["O", 0.5079, 0.1433, 0.8582], ["O", 0.9114, 0.8112, 0.3423], ["Ga", 0.1538, 0.1547, 0.9411], ["Ca", 0.2923, 0.9733, 0.5593], ["Ca", 0.5421, 0.4812, 0.7381], ["O", 0.5312, 0.5925, 0.012], ["O", 0.087, 0.3311, 0.5945], ["Ga", 0.3928, 0.5927, 0.9395], ["O", 0.3016, 0.2158, 0.1818], ["O", 0.1476, 0.8911, 0.1971], ["O", 0.4778, 0.8738, 0.5124], ["O", 0.1556, 0.8721, 0.4539], ["O", 0.311, 0.0353, 0.7348], ["O", 0.6686, 0.9116, 0.7223], ["O", 0.5739, 0.0493, 0.3162], ["O", 0.1335, 0.6123, 0.2482], ["O", 0.775, 0.2504, 0.4207], ["Ga", 0.6606, 0.6399, 0.936], ["Ga", 0.0598, 0.9924, 0.4971], ["O", 0.3183, 0.6704, 0.3862], ["Ga", 0.4155, 0.2384, 0.5159], ["Ga", 0.5865, 0.2289, 0.7528], ["Ga", 0.5724, 0.9423, 0.204], ["O", 0.2666, 0.2369, 0.869], ["O", 0.921, 0.884, 0.8637], ["Ga", 0.7385, 0.0231, 0.6419], ["Ga", 0.8293, 0.8489, 0.4739], ["O", 0.3979, 0.5217, 0.6144], ["O", 0.928, 0.5195, 0.2044], ["O", 0.8554, 0.3148, 0.6432], ["O", 0.4356, 0.091, 0.5198], ["O", 0.0919, 0.3125, 0.338], ["O", 0.0364, 0.3309, 0.8291], ["O", 0.9017, 0.4749, 0.4449], ["O", 0.1676, 0.8459, 0.8492], ["O", 0.7721, 0.0763, 0.9757], ["Ca", 0.0028, 0.1812, 0.7056], ["Ca", 0.7312, 0.5563, 0.4843], ["O", 0.9917, 0.7582, 0.6917], ["O", 0.3229, 0.4627, 0.9099], ["Ga", 0.9559, 0.4135, 0.5756], ["O", 0.0168, 0.7163, 0.0418], ["Ca", 0.2078, 0.3943, 0.7621], ["O", 0.6536, 0.3381, 0.8337], ["Ca", 0.4781, 0.801, 0.0278], ["Ca", 0.2249, 0.4944, 0.3627], ["Ga", 0.0167, 0.3578, 0.9767], ["Ca", 0.901, 0.3456, 0.3039], ["O", 0.436, 0.6522, 0.7988], ["O", 0.17, 0.1131, 0.4828], ["O", 0.3003, 0.7674, 0.6219], ["O", 0.2973, 0.3315, 0.4785], ["Ca", 0.8241, 0.075, 0.378], ["Ga", 0.0439, 0.5908, 0.1262], ["O", 0.0971, 0.487, 0.0212], ["Ga", 0.0111, 0.9069, 0.2625], ["Ca", 0.8301, 0.7918, 0.0589], ["Ga", 0.2228, 0.7378, 0.4875]]}, "structure_after_r2scan": {"lattice_angstrom": [[11.924, 0.148, 0.206], [0.148, 11.836, -0.067], [0.206, -0.067, 11.731]], "sites_fractional": [["Ca", 0.6205, 0.9739, 0.8912], ["O", 0.4664, 0.8349, 0.2226], ["Ca", 0.2564, 0.7598, 0.2218], ["O", 0.6657, 0.1615, 0.6246], ["O", 0.0845, 0.994, 0.6513], ["O", 0.1181, 0.6106, 0.5096], ["O", 0.522, 0.2823, 0.1374], ["Ca", 0.1445, 0.1307, 0.2429], ["O", 0.9313, 0.9522, 0.1182], ["Ca", 0.8117, 0.4437, 0.8077], ["O", 0.9973, 0.0382, 0.3481], ["Ga", 0.4079, 0.2919, 0.2549], ["O", 0.3111, 0.7026, 0.034], ["O", 0.5738, 0.5723, 0.3561], ["Ga", 0.2898, 0.9451, 0.8523], ["O", 0.6976, 0.967, 0.4824], ["O", 0.7123, 0.4032, 0.1734], ["O", 0.4353, 0.8981, 0.8565], ["O", 0.6898, 0.5989, 0.78], ["O", 0.2432, 0.0341, 0.9803], ["O", 0.5298, 0.9984, 0.0639], ["O", 0.1824, 0.583, 0.7498], ["O", 0.8923, 0.962, 0.5376], ["O", 0.0345, 0.0774, 0.8894], ["O", 0.4453, 0.2755, 0.6869], ["Ca", 0.0873, 0.9152, 0.0119], ["Ga", 0.7354, 0.2922, 0.5636], ["O", 0.6622, 0.7967, 0.9505], ["Ca", 0.1594, 0.6537, 0.9286], ["Ca", 0.9677, 0.6432, 0.3916], ["Ga", 0.8884, 0.031, 0.875], ["Ga", 0.0637, 0.62, 0.6598], ["Ga", 0.3228, 0.6347, 0.697], ["O", 0.8725, 0.3738, 0.9883], ["Ga", 0.0504, 0.8809, 0.751], ["O", 0.787, 0.6016, 0.0047], ["Ca", 0.4103, 0.1346, 0.0421], ["Ga", 0.5437, 0.0036, 0.4617], ["O", 0.4901, 0.3011, 0.3909], ["O", 0.9477, 0.5274, 0.6943], ["Ga", 0.1566, 0.2594, 0.4725], ["Ca", 0.6439, 0.2488, 0.2863], ["Ca", 0.8087, 0.7474, 0.7182], ["O", 0.8443, 0.089, 0.741], ["Ga", 0.8161, 0.4842, 0.0973], ["O", 0.1032, 0.2451, 0.0694], ["O", 0.6381, 0.4146, 0.5782], ["O", 0.7193, 0.9144, 0.1859], ["Ga", 0.3824, 0.1641, 0.7858], ["O", 0.789, 0.7122, 0.5187], ["Ca", 0.4353, 0.4848, 0.4468], ["O", 0.7929, 0.1664, 0.1957], ["O", 0.3559, 0.4411, 0.2409], ["Ca", 0.2625, 0.3743, 0.0661], ["Ca", 0.5421, 0.4946, 0.1803], ["Ca", 0.4913, 0.742, 0.3781], ["Ga", 0.7972, 0.0321, 0.1221], ["Ca", 0.698, 0.2639, 0.0234], ["Ca", 0.5067, 0.8189, 0.6958], ["O", 0.5201, 0.1364, 0.852], ["O", 0.9054, 0.8153, 0.3318], ["Ga", 0.1556, 0.1656, 0.9349], ["Ca", 0.2883, 0.9749, 0.5593], ["Ca", 0.5393, 0.4798, 0.7366], ["O", 0.5358, 0.5947, 0.0127], ["O", 0.0831, 0.3256, 0.5986], ["Ga", 0.3976, 0.6004, 0.9452], ["O", 0.3066, 0.2029, 0.1932], ["O", 0.145, 0.9116, 0.1944], ["O", 0.4774, 0.8753, 0.5123], ["O", 0.1548, 0.8636, 0.4468], ["O", 0.2958, 0.0528, 0.7365], ["O", 0.6836, 0.9023, 0.7126], ["O", 0.5692, 0.0629, 0.3182], ["O", 0.1187, 0.6248, 0.26], ["O", 0.7824, 0.2557, 0.4187], ["Ga", 0.6594, 0.6454, 0.9278], ["Ga", 0.0544, 0.9862, 0.4928], ["O", 0.321, 0.6593, 0.3873], ["Ga", 0.42, 0.2465, 0.5247], ["Ga", 0.5955, 0.2291, 0.7519], ["Ga", 0.5675, 0.9528, 0.2051], ["O", 0.297, 0.2393, 0.8992], ["O", 0.9243, 0.8783, 0.8624], ["Ga", 0.7571, 0.0162, 0.6363], ["Ga", 0.8141, 0.8496, 0.4613], ["O", 0.3867, 0.5108, 0.6284], ["O", 0.9147, 0.5256, 0.2069], ["O", 0.8555, 0.3168, 0.6559], ["O", 0.434, 0.0964, 0.5294], ["O", 0.0972, 0.3132, 0.3398], ["O", 0.0858, 0.3006, 0.8462], ["O", 0.9035, 0.4718, 0.4512], ["O", 0.1722, 0.8434, 0.8431], ["O", 0.7691, 0.0718, 0.9727], ["Ca", 0.0092, 0.1794, 0.7107], ["Ca", 0.7192, 0.5432, 0.4652], ["O", 0.9985, 0.7581, 0.6762], ["O", 0.3253, 0.4742, 0.9129], ["Ga", 0.9545, 0.4131, 0.5836], ["O", 0.0205, 0.721, 0.049], ["Ca", 0.2415, 0.3927, 0.7534], ["O", 0.6509, 0.3408, 0.838], ["Ca", 0.4735, 0.8145, 0.0279], ["Ca", 0.2001, 0.4865, 0.357], ["Ga", 0.0261, 0.3546, 0.9841], ["Ca", 0.913, 0.3464, 0.3034], ["O", 0.4358, 0.6597, 0.8007], ["O", 0.1674, 0.1055, 0.4696], ["O", 0.298, 0.7659, 0.6202], ["O", 0.2919, 0.3302, 0.4936], ["Ca", 0.8139, 0.0761, 0.3702], ["Ga", 0.0363, 0.5954, 0.1365], ["O", 0.0977, 0.4859, 0.0326], ["Ga", 0.0028, 0.9098, 0.2541], ["Ca", 0.8348, 0.7899, 0.0478], ["Ga", 0.2201, 0.7295, 0.4898]]}, "run_times": ["r²SCAN and HSE06 on the channel's crystal in our DFT code (8 atoms): 8 s on 16 vCPUs (Intel Xeon).", "melt, quench and vibrations of the glass with PET-MAD, 6 runs (117 atoms): 2,626 to 3,286 s each on 4 vCPUs (AMD EPYC).", "r²SCAN relaxation of the glass in our DFT code, 6 runs (117 atoms): 103 to 549 s each on 16 vCPUs (AMD EPYC, Intel Xeon).", "levels of the glass in our DFT code, once with HSE06 and twice with dielectric-dependent PBE0, 6 runs (117 atoms): 407 to 944 s each on 16 vCPUs (AMD EPYC, Intel Xeon).", "melt and quench of the insulator on the channel with PET-MAD, 10 runs (288 atoms): 777 to 1,536 s each on 16 vCPUs (AMD EPYC, Intel Xeon).", "r²SCAN relaxation of the stack in our DFT code, 10 runs (384 atoms): 217 to 738 s each on 16 vCPUs (AMD EPYC, Intel Xeon)."]}